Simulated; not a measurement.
{"formula": "K3PuO4(OH)2·2H2O", "space_group": "P2_1/c", "property": "band gap", "method": {"name": "HSE06, without phonons or spin–orbit coupling", "program": "dft", "known_error": "We have no test on such magnets, and in our tests on four magnetic dioxides of actinides HSE06 missed the measured gap by 0.3 eV on average."}, "notes": ["The least direct gap is taken within one spin.", "Spin–orbit coupling, which is left out, splits a partly filled f shell, and may change this gap markedly.", "Coordinates of k are in the reciprocal axes of the conventional cell.", "The remaining notes are on the crystal's structure and ground state.", "A partly filled 5f shell has several states in r²SCAN, and a calculation can end in one that is up to 0.1 eV per atom above the lowest, with another gap and another ranking of the magnetic orders.", "r²SCAN puts the filled 5f levels of plutonium too high and the empty ones too low, so the real gap may be much wider than r²SCAN's, as it was by 1.5 to 2 eV in our tests of three dioxides.", "r²SCAN can choose the wrong magnetic order, or give one to a crystal that really has none."], "caution": "The crystal's structure or ground state is in some doubt; see the notes after the results.", "values": {"band_gap_eV": 3.69, "gap_type": "between opposite spins", "valence_top_at": "zone-boundary point k = (0.5, 0, 0)", "conduction_bottom_at": "Γ", "least_direct_gap_eV": 3.87, "least_direct_gap_at": "Γ", "band_gap_with_spin_orbit_eV": null}, "structure": {"cell": {"a": 7.774, "b": 8.332, "c": 7.693, "beta": 119.37}, "sites": [["K", "2a", 0, 0, 0], ["K", "4e", 0.4123, 0.1954, 0.4589], ["Pu", "2c", 0, 0, 0.5], ["O", "4e", 0.133, 0.1946, 0.5782], ["O", "4e", 0.1706, 0.5651, 0.9039], ["O", "4e", 0.2241, 0.604, 0.32], ["O", "4e", 0.4458, 0.5028, 0.6883], ["H", "4e", 0.1902, 0.7147, 0.3313], ["H", "4e", 0.3628, 0.5404, 0.5477], ["H", "4e", 0.4304, 0.5374, 0.3016]], "relaxed_in": "r²SCAN", "starting_structure": "a calculated one from the Materials Project"}, "ground_state": {"method": "r²SCAN", "program": "dft", "energy_above_hull_meV_per_atom": 0, "band_gap_eV": 2.31, "band_gap_with_spin_orbit_eV": 1.8, "magnetic_order": "ferromagnetic", "kind_of_order_is_decided_in_this_method": false}, "notes_on_the_results": {"notes": ["The valence top is in the minority spin, and the conduction bottom in the other.", "HSE06 with spin–orbit coupling isn't set up here for magnets. The change that the coupling makes in r²SCAN would leave a gap of 3.18 eV, but what it does to this partly filled shell there needn't hold in HSE06.", "The remaining notes are on the crystal's structure and ground state.", "The ground state's moments on plutonium are the spins alone, without the orbital moments that spin–orbit coupling brings. The real moments on plutonium, and their order, may be quite different, or they may vanish.", "The magnetic order is undecided, since the lowest states are too close to rank with confidence."]}, "run_times": {"this_property": ["HSE06 single point with band energies, 2 runs (36 atoms, 20 k-points, bands at 6 k-points, spin-polarised): 9.2 to 11 min each on 16 vCPUs (AMD EPYC).", "PBEsol+U single point, 2 runs (36 atoms, 8 k-points, spin-polarised): 32 to 33 s each on 4 vCPUs (AMD EPYC).", "PBEsol+U search for the lowest filling of the orbitals (36 atoms, 8 k-points, spin-polarised, light settings): 24 s on 4 vCPUs (AMD EPYC).", "Together these used 5.4 vCPU-hours."]}}